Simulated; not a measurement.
{"formula": "MgIn2GeO6", "space_group": "R3", "property": "refractive index and optical absorption", "method": {"name": "r²SCAN by independent particles, moved to HSE06's gap, without excitons, local fields, phonons or spin–orbit coupling", "program": "dft", "known_error": "In our tests on 54 crystals with direct gaps over 1.2 eV, it missed the refractive index measured below the gap by 3% on average, while Abbe numbers were about a quarter too high, and absorption near the edge was often only half the measured."}, "notes": ["The onsets share the error of HSE06's gap. In our tests on 31 oxides and halides of Zn, Cd, Ga, In, Ge, Sn or Sb, HSE06's gap was nearly always narrower than the measured one, by 0.55 eV on average.", "The remaining notes are on the crystal's structure and ground state.", "The gap in r²SCAN is typically 20 to 30% too narrow, by our tests."], "structure": {"cell": {"a": 5.249, "c": 13.837}, "sites": [["Mg", "3a", 0, 0, 0], ["In", "3a", 0, 0, 0.2176], ["In", "3a", 0, 0, 0.721], ["Ge", "3a", 0, 0, 0.5081], ["O", "9b", 0.0279, 0.7296, 0.5987], ["O", "9b", 0.0505, 0.3363, 0.1054]], "relaxed_in": "r²SCAN", "starting_structure": "a calculated one from the Alexandria database"}, "values": {"refractive_index_at_long_wavelengths": 1.92, "electronic_permittivity": 3.7, "refractive_index_at_589_nm": 1.96, "refractive_index_at_589_nm_by_polarisation": {"across c": 1.98, "along c": 1.92}, "birefringence_at_long_wavelengths": 0.048, "birefringence_at_589_nm": 0.051, "abbe_number": 35, "onset_of_direct_absorption_at_1_per_μm_eV": 4.2, "onset_above_band_gap_eV": 0.44, "onset_of_direct_absorption_at_10_per_μm_eV": 4.87, "direct_absorption_at_589_nm_per_μm": 0, "efficiency_of_an_ideal_solar_cell_0.5_μm_thick_by_direct_absorption_percent": 0.1}, "ground_state": {"method": "r²SCAN", "program": "dft", "energy_above_hull_meV_per_atom": 42, "magnetic_order": "none"}, "notes_on_the_results": {"notes": ["Every transition is moved up by 0.99 eV, which makes the least direct gap 3.79 eV, as in HSE06. The band gap in HSE06 is 3.76 eV, and without phonons nothing is absorbed between the two.", "The transition across r²SCAN's least direct gap, at Γ, is weak: its Kane energy 2|p|²/m is 0.50 eV, as a mean over polarisations (0.75 across c and 0.00 along c). That is summed over the 2 transitions within about 0.03 eV of the lowest. The first transition at that point whose mean Kane energy is 1 eV or more lies 0.43 eV higher.", "Direct absorption that is under 1 per μm, but can still matter in a thick piece, begins at the least direct gap of 3.79 eV.", "The polarisations' onsets lie close together: their spread, from where one reaches 1 per μm to where all do, is 0.06 eV.", "Up to 11 eV, the mean ε₂, smoothed, has peaks of 3.0 at 7.8 eV and 4.5 at 10.2 eV."]}, "run_times": {"this_property": ["HSE06 single point with band energies (10 atoms, 98 k-points, bands at 3 k-points): 19 s on 16 vCPUs (AMD EPYC).", "r²SCAN single point with independent-particle optics, 2 runs (10 atoms, 162 k-points): 13 s (1 k-point for the optics, 16 empty bands) and 9.2 min (27 empty bands) on 4 vCPUs (AMD EPYC).", "Together these used 43 vCPU-minutes."]}}